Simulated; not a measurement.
{"material": "Au(001) on TaB(101) (CrB structure)", "family": "metal films on borides", "design": {"metal": "Au(001)", "substrate": "TaB(101)"}, "interface": "Au(001) on TaB(101) (CrB structure)", "metal_structure": "fcc", "model": "A clean film on a clean face, at 0 K. It is strained to a common cell with at least six of its atoms to a layer, and never to a smaller one or a multiple of that, even where the two lattices match, so it usually meets the face at many different sites. The work of adhesion is the work to part them, or twice the metal's surface energy if that is less. The contact angle follows from it by the Young–Dupré equation.", "method": "r²SCAN+rVV10 with PAW at 450 eV, in the DFT code. The learned potential PET-MAD searched for the face's reconstruction and the film's placing, and DFT relaxed the lowest that it found, with the ceramic's lower half held and the film's outer layers rigid. There is no dipole correction. Each material's crystal and surface energy, and an insulator's band edges, were calculated once beforehand, and aren't among this design's timed runs.", "check_against_measurements": {"summary": "The work of adhesion was compared with published wetting, mostly read at second hand (Samsonov 1973, Passerone 2006 and 2007, and others). Nearly all is of liquid drops, whose works were divided by 0.78, the median ratio of the liquids' measured tensions to the calculated surface energies. On 18 pairs, changes were 1.21 J/m² off, against 1.36 for predicting none. All 18 were calculated to wet fully, though 13 were measured at over 90°, perhaps on oxidised faces. Each value is then twice the metal's surface energy, whatever the substrate. With one disputed pair, Cu on TiB₂, the method is no better than predicting no change. The height is unchecked. Those pairs are all on TiB₂, ZrB₂ and HfB₂, so the other borides are unchecked, as are films of Sb, Bi and compounds.", "properties": {"work of adhesion": {"bar": "missed, with an error in a change of 1.21 J/m² where at most 0.45 was allowed, and 55% of signs right where 80% were needed", "least_change_taken_as_resolved": "1.3 J/m²"}}}, "caution": "Some of these results are doubtful; see the notes after them.", "work_of_adhesion_J_per_m2": 2.79, "work_to_part_J_per_m2": 3.09, "work_to_part_before_sides_relax_J_per_m2": 3.76, "work_to_part_by_PET_MAD_J_per_m2": 2.69, "given_back_as_sides_relax_J_per_m2": {"film": 0.51, "ceramic": 0.15}, "contact_angle_degrees": 0, "metal_surface_energy_J_per_m2": 1.39, "ceramic_surface_energy_mean_of_both_faces_J_per_m2": 3.74, "first_layer_above_highest_ceramic_atom_angstrom": 1.74, "first_layer_to_nearest_ceramic_atom": {"Au–Ta": {"least_angstrom": 2.68, "mean_angstrom": 2.81, "film_atoms": 9, "film_atoms_near_the_least": 9, "near_means_within_angstrom": 0.35}, "Au–B": {"least_angstrom": 2.15, "mean_angstrom": 2.55, "film_atoms": 9, "film_atoms_near_the_least": 5, "near_means_within_angstrom": 0.35}}, "in_the_top_angstrom_of_a_cell_of_the_bare_face": "4 B and 2 Ta", "area_angstrom2": 78.7, "film_principal_strains": [0.0444, -0.0036], "angle_as_laid_between_film_shortest_in_plane_bond_and_face_shortest_repeat_degrees": 0.0, "k_mesh": [3, 3, 1], "crystals": ["TaB is indexed in Cmcm, with a = 3.272 Å, b = 8.666 Å, c = 3.150 Å, as DFT relaxed it. It started from the Crystallography Open Database's entry 2310099, which PET-MAD relaxed first."], "structure_relaxed_by_PET_MAD": {"cell_angstrom": [[0.0, 8.666, 0.0], [-9.084, 0.0, 0.0], [0.0, 0.0, 27.1]], "elements": ["Ta", "Ta", "Ta", "Ta", "B", "B", "B", "B", "Ta", "Ta", "Ta", "Ta", "B", "B", "B", "B", "Ta", "Ta", "B", "B", "Ta", "Ta", "B", "B", "Ta", "Ta", "Ta", "Ta", "B", "B", "B", "B", "Ta", "Ta", "Ta", "Ta", "B", "B", "B", "B", "Ta", "Ta", "Ta", "Ta", "B", "B", "B", "B", "Ta", "Ta", "Ta", "Ta", "B", "B", "B", "B", "Ta", "Ta", "Ta", "Ta", "B", "B", "B", "B", "Au", "Au", "Au", "Au", "Au", "Au", "Au", "Au", "Au", "Au", "Au", "Au", "Au", "Au", "Au", "Au", "Au", "Au", "Au", "Au", "Au", "Au", "Au", "Au", "Au", "Au", "Au", "Au", "Au", "Au", "Au", "Au", "Au", "Au", "Au", "Au"], "positions_angstrom": [[-3.892, 5.607, 5.518], [-8.434, 5.607, 5.518], [-1.621, 7.39, 5.521], [-6.163, 7.39, 5.521], [-3.872, 8.063, 5.5], [-8.414, 8.063, 5.5], [-1.601, 4.934, 5.5], [-6.143, 4.934, 5.5], [-2.706, 1.223, 6.586], [-7.248, 1.223, 6.586], [-0.435, 3.11, 6.587], [-4.977, 3.11, 6.587], [-2.694, 3.743, 6.371], [-7.236, 3.743, 6.371], [-0.422, 0.589, 6.371], [-4.965, 0.589, 6.371], [-3.816, 7.393, 7.738], [-8.359, 7.393, 7.738], [-3.822, 4.866, 7.72], [-8.364, 4.866, 7.72], [-1.546, 5.606, 7.738], [-6.088, 5.606, 7.738], [-1.551, 8.133, 7.721], [-6.093, 8.133, 7.721], [-0.374, 1.262, 8.835], [-4.916, 1.262, 8.835], [-2.645, 3.072, 8.835], [-7.187, 3.072, 8.835], [-0.374, 3.812, 8.835], [-4.916, 3.812, 8.835], [-2.645, 0.522, 8.835], [-7.187, 0.522, 8.835], [-3.755, 5.592, 10.013], [-8.295, 5.593, 10.02], [-1.481, 7.407, 10.019], [-6.023, 7.41, 10.019], [-3.753, 8.136, 10.02], [-8.293, 8.134, 10.022], [-1.483, 4.86, 10.006], [-6.024, 4.864, 10.019], [-2.578, 1.283, 11.094], [-7.123, 1.274, 11.091], [-0.301, 3.061, 11.08], [-4.853, 3.052, 11.082], [-2.579, 3.795, 11.113], [-7.109, 3.808, 11.124], [-0.299, 0.538, 11.116], [-4.844, 0.528, 11.129], [-1.423, 5.557, 12.264], [-5.945, 5.597, 12.29], [-3.675, 7.41, 12.298], [-8.224, 7.428, 12.313], [-1.421, 8.183, 12.267], [-5.944, 8.184, 12.32], [-3.681, 4.836, 12.302], [-8.23, 4.854, 12.318], [-0.255, 1.297, 13.344], [-4.759, 1.262, 13.41], [-2.5, 3.112, 13.396], [-7.038, 3.072, 13.383], [-0.215, 3.732, 13.245], [-4.757, 3.724, 13.227], [-2.509, 0.642, 13.267], [-7.011, 0.643, 13.292], [-11.536, 9.822, 15.426], [-7.866, 8.489, 15.174], [-14.442, 9.27, 15.966], [-10.322, 7.367, 14.442], [-7.521, 5.668, 14.653], [-13.887, 6.782, 14.788], [-11.572, 13.809, 15.28], [-9.113, 11.937, 15.383], [-14.039, 12.138, 15.372], [-12.923, 10.793, 17.64], [-9.968, 10.614, 17.593], [-7.096, 10.82, 17.42], [-12.626, 7.731, 17.36], [-9.794, 7.778, 17.221], [-6.918, 7.678, 17.621], [-13.095, 4.988, 17.556], [-9.874, 4.958, 17.512], [-6.922, 4.906, 17.251], [-11.472, 9.248, 19.55], [-8.444, 9.248, 19.55], [-14.5, 9.248, 19.55], [-11.472, 6.36, 19.55], [-8.444, 6.36, 19.55], [-14.5, 6.36, 19.55], [-11.472, 12.137, 19.55], [-8.444, 12.137, 19.55], [-14.5, 12.137, 19.55], [-12.986, 10.693, 21.6], [-9.958, 10.693, 21.6], [-6.93, 10.693, 21.6], [-12.986, 7.804, 21.6], [-9.958, 7.804, 21.6], [-6.93, 7.804, 21.6], [-12.986, 4.915, 21.6], [-9.958, 4.915, 21.6], [-6.93, 4.915, 21.6]]}, "structure_relaxed_by_DFT": {"cell_angstrom": [[0.0, 8.666, 0.0], [-9.084, 0.0, 0.0], [0.0, 0.0, 27.1]], "elements": ["Ta", "Ta", "Ta", "Ta", "B", "B", "B", "B", "Ta", "Ta", "Ta", "Ta", "B", "B", "B", "B", "Ta", "Ta", "B", "B", "Ta", "Ta", "B", "B", "Ta", "Ta", "Ta", "Ta", "B", "B", "B", "B", "Ta", "Ta", "Ta", "Ta", "B", "B", "B", "B", "Ta", "Ta", "Ta", "Ta", "B", "B", "B", "B", "Ta", "Ta", "Ta", "Ta", "B", "B", "B", "B", "Ta", "Ta", "Ta", "Ta", "B", "B", "B", "B", "Au", "Au", "Au", "Au", "Au", "Au", "Au", "Au", "Au", "Au", "Au", "Au", "Au", "Au", "Au", "Au", "Au", "Au", "Au", "Au", "Au", "Au", "Au", "Au", "Au", "Au", "Au", "Au", "Au", "Au", "Au", "Au", "Au", "Au", "Au", "Au"], "positions_angstrom": [[-3.892, 5.607, 5.518], [-8.434, 5.607, 5.518], [-1.621, 7.39, 5.521], [-6.163, 7.39, 5.521], [-3.872, 8.063, 5.5], [-8.414, 8.063, 5.5], [-1.601, 4.934, 5.5], [-6.143, 4.934, 5.5], [-2.706, 1.223, 6.586], [-7.248, 1.223, 6.586], [-0.435, 3.11, 6.587], [-4.977, 3.11, 6.587], [-2.694, 3.743, 6.371], [-7.236, 3.743, 6.371], [-0.422, 0.589, 6.371], [-4.965, 0.589, 6.371], [-3.816, 7.393, 7.738], [-8.359, 7.393, 7.738], [-3.822, 4.866, 7.72], [-8.364, 4.866, 7.72], [-1.546, 5.606, 7.738], [-6.088, 5.606, 7.738], [-1.551, 8.133, 7.721], [-6.093, 8.133, 7.721], [-0.374, 1.262, 8.835], [-4.916, 1.262, 8.835], [-2.645, 3.072, 8.835], [-7.187, 3.072, 8.835], [-0.374, 3.812, 8.835], [-4.916, 3.812, 8.835], [-2.645, 0.522, 8.835], [-7.187, 0.522, 8.835], [-3.747, 5.595, 10.011], [-8.287, 5.596, 10.018], [-1.475, 7.404, 10.017], [-6.014, 7.407, 10.02], [-3.75, 8.146, 10.025], [-8.289, 8.147, 10.018], [-1.481, 4.85, 10.004], [-6.021, 4.856, 10.019], [-2.577, 1.29, 11.086], [-7.117, 1.295, 11.074], [-0.308, 3.05, 11.073], [-4.845, 3.052, 11.072], [-2.568, 3.797, 11.108], [-7.106, 3.808, 11.114], [-0.292, 0.539, 11.102], [-4.838, 0.526, 11.12], [-1.418, 5.557, 12.252], [-5.933, 5.59, 12.289], [-3.674, 7.41, 12.314], [-8.206, 7.452, 12.29], [-1.422, 8.172, 12.262], [-5.941, 8.199, 12.307], [-3.674, 4.847, 12.304], [-8.234, 4.858, 12.32], [-0.25, 1.297, 13.324], [-4.758, 1.279, 13.386], [-2.503, 3.118, 13.388], [-7.036, 3.096, 13.365], [-0.225, 3.748, 13.238], [-4.759, 3.733, 13.236], [-2.516, 0.603, 13.25], [-7.013, 0.652, 13.278], [-11.538, 9.74, 15.368], [-7.828, 8.594, 15.186], [-14.378, 9.197, 15.902], [-10.187, 7.353, 14.414], [-7.592, 5.75, 14.604], [-13.928, 6.678, 14.801], [-11.551, 13.858, 15.202], [-9.067, 12.003, 15.347], [-14.117, 12.18, 15.358], [-12.896, 10.788, 17.511], [-9.971, 10.589, 17.465], [-7.137, 10.715, 17.251], [-12.574, 7.687, 17.244], [-9.744, 7.756, 17.151], [-6.868, 7.587, 17.51], [-13.049, 4.959, 17.448], [-9.902, 4.924, 17.442], [-6.932, 4.803, 17.139], [-11.442, 9.213, 19.376], [-8.414, 9.213, 19.376], [-14.47, 9.213, 19.376], [-11.442, 6.324, 19.376], [-8.414, 6.324, 19.376], [-14.47, 6.324, 19.376], [-11.442, 12.102, 19.376], [-8.414, 12.102, 19.376], [-14.47, 12.102, 19.376], [-12.956, 10.658, 21.426], [-9.928, 10.658, 21.426], [-6.9, 10.658, 21.426], [-12.956, 7.769, 21.426], [-9.928, 7.769, 21.426], [-6.9, 7.769, 21.426], [-12.956, 4.88, 21.426], [-9.928, 4.88, 21.426], [-6.9, 4.88, 21.426]]}, "work_of_adhesion_is_capped": "The calculated work to part is larger than the metal's own work of cohesion, so the work of adhesion is the latter. The work to part is the interface's, and a margin of under about 0.1 J/m² doesn't settle which would break first.", "notes_on_the_results": {"warnings": ["The first layer's atoms have moved sideways against one another by 0.9 Å in rms, so that layer has turned or rearranged under the rest of the film, and the results are for that structure. In PET-MAD this placing takes 2.69 J/m² to part, against a median of 2.57 for all 16.", "Relaxed from where they part, the two sides would give 3.23 J/m². The work to part is less, since a side lies lower when it's relaxed as it was first made."]}, "run_times": ["search of a film's placings with PET-MAD (100 atoms): 93 s on 16 vCPUs (Intel Xeon).", "r²SCAN+rVV10 relaxation of a slab, 5 runs (36 to 100 atoms): 41 to 440 s each on 16 vCPUs (AMD EPYC)."]}